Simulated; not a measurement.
{"formula": "Cs2Ag2MnCl6", "space_group": "C2/m", "property": "altermagnetism and spin splitting", "method": {"name": "r²SCAN+U+rVV10 (U = 1.7 eV on Mn)", "program": "dft", "known_error": "Its classing of a given order agreed with a second analysis for all 137 antiferromagnets in our tests, so it is as sure as the calculated order and structure."}, "notes": ["These values belong to the calculated collinear order, which may well not be the real one, and another order would have others.", "The remaining notes are on the crystal's structure and ground state.", "In our tests on five chlorides and bromides, the gap in r²SCAN with a U was up to 1.5 eV too narrow.", "r²SCAN+U+rVV10 can choose the wrong magnetic order, or give one to a crystal that really has none."], "values": {"is_altermagnet": false, "largest_spin_moment_within_a_sphere_μB": 4.47}, "structure": {"cell": {"a": 13.824, "b": 7.253, "c": 7.233, "beta": 120.36}, "sites": [["Cs", "4i", 0.2415, 0, 0.7042], ["Ag", "4i", 0.4141, 0, 0.2847], ["Mn", "2a", 0, 0, 0], ["Cl", "4i", 0.2146, 0, 0.167], ["Cl", "8j", 0.0318, 0.2404, 0.2762]], "relaxed_in": "r²SCAN+U+rVV10 (U = 1.7 eV on Mn)", "starting_structure": "a calculated one from the Alexandria database"}, "ground_state": {"method": "r²SCAN+U+rVV10", "program": "dft", "energy_above_hull_meV_per_atom": 57, "magnetic_order": "antiferromagnetic"}, "notes_on_the_results": {"notes": ["In the calculated order, spins are opposed in all of the Mn–Mn pairs at 7.23 Å and in all at 7.25 Å. The real crystal's pattern can be another.", "It isn't an altermagnet, since a translation takes one spin's atoms to the other's, which makes the two spins' bands the same at every k-point. None of the orders that were searched is one."]}}